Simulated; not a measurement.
{"formula": "Ru2Ge3", "space_group": "P-4c2", "property": "an insulator's quasiparticle gap, with spin–orbit coupling", "method": {"name": "G₀W₀ with spin–orbit coupling, starting from the crystal as relaxed in r²SCAN", "program": "dft", "run_in": "G₀W₀ with spin–orbit coupling", "as_run": ["G₀W₀ from r²SCAN, by the DFT code, on the structure that r²SCAN relaxed in the DFT code, with the screening's full dependence on frequency and without phonons. Each band edge is then moved as spin–orbit coupling moves it in r²SCAN."], "by_quantity": ["band gap, least direct gap: G₀W₀ from r²SCAN, plus r²SCAN's shift by spin–orbit coupling"], "in_general": "One step of many-body perturbation theory corrects the band edges, usually r²SCAN's. With elements beyond Ni, each then moves as spin–orbit coupling moves it in r²SCAN. Excitons and phonons are left out. On 23 heavy-atom crystals it missed measured gaps by 0.2 eV on average and 0.9 at worst, mostly too wide. Beyond those, CsF's was 0.8 too narrow. Those tests extrapolated the basis, where this calculation takes the DFT code's correction for it, and their errors needn't hold where compact d or f levels form a band edge. The DFT code calculates the quasiparticle levels, and r²SCAN's with and without the coupling. Our own scripts extrapolate the first in k-points, apply the DFT code's correction for the incomplete basis, interpolate them onto the crystal's denser bands, and add the coupling's effect.", "caveats": ["No parameter was fitted to measurement, but r²SCAN is G₀W₀'s usual start here because it came nearest to measured gaps in tests, which may have included this crystal."]}, "notes": ["G₀W₀ from r²SCAN, by the DFT code, on the structure that r²SCAN relaxed in the DFT code, with the screening's full dependence on frequency and without phonons. Each band edge is then moved as spin–orbit coupling moves it in r²SCAN."], "caution": "Some of these results are doubtful; see the notes after them.", "structure": {"cell": {"a": 5.736, "c": 9.278}, "sites": [["Ru", "2a", 0, 0, 0.25], ["Ru", "2d", 0.5, 0.5, 0], ["Ru", "4i", 0, 0.5, 0.1233], ["Ge", "4e", 0.3265, 0.3265, 0.25], ["Ge", "8j", 0.1517, 0.2823, 0.9143]], "relaxed_in": "r²SCAN", "starting_structure": "a calculated one from the Materials Project"}, "values": {"band_gap_by_G₀W₀_plus_r²SCAN's_shift_by_spin–orbit_coupling_in_eV": 0.62, "least_direct_gap_by_G₀W₀_plus_r²SCAN's_shift_by_spin–orbit_coupling_in_eV": 0.62, "excess_of_the_least_direct_gap_over_the_band_gap_by_G₀W₀_plus_r²SCAN's_shift_by_spin–orbit_coupling_in_eV": 0}, "notes_on_the_results": {"notes": ["Band gap in G₀W₀, with spin–orbit coupling: 0.62 eV, direct, at Γ. Other k-points, in another valley or along a flat band, lie so near an edge in energy that whether the gap is direct is too close to tell. Taken at face value, the conduction band is 0.03 eV higher at Z than at Γ. Without the coupling the band gap is 0.61 eV. The steps and the error that follow are of that gap.", "In r²SCAN, G₀W₀'s two edge states lie 0.46 eV apart. With bare exact exchange in place of r²SCAN's exchange and correlation they would lie 4.4 eV apart, so screening takes back 3.8 eV. The quasiparticles' weights Z are 0.79 at the top and 0.74 at the bottom.", "Convergence: 32 k-points, with the screening and the empty bands cut off at 100 eV, give an unconverged 1.03 eV between the final edge states. Extrapolating the mesh, from 18 and 32 points, changes that by 0.00 eV. The DFT code's own correction for the incomplete basis, taken from two further runs on that finer mesh, one without it and one with it and with the program's own choice of bands and screening cutoff, changes those states' separation by −0.42 eV. The numerical error is about ±0.25 eV, mostly from the basis. That error's share from the basis isn't measured for this crystal, but is taken as 40% of the correction, and at least 0.25 eV.", "The compact d levels of Ru converge very slowly with the basis in GW, so where they form a band edge, the gap rests on the DFT code's correction for that basis, and may be off by a few tenths of an eV. But its accuracy isn't established for Ru, where the error may be larger."], "on_the_method": {"caveats": ["The compact d levels of Ru converge very slowly with the basis in GW, so where they form a band edge, the gap rests on the DFT code's correction for that basis, and may be off by a few tenths of an eV. But its accuracy isn't established for Ru, where the error may be larger.", "The numerical error is about ±0.25 eV, mostly from the basis. That error's share from the basis isn't measured for this crystal, but is taken as 40% of the correction, and at least 0.25 eV."], "uncertainty_of_the_calculation": {"band gap": "0.25 eV"}}}, "run_times": {"this_calculation": ["G₀W₀@r²SCAN quasiparticle energies with their ground state, 2 runs (20 atoms, 841 bands, 100 eV screening cutoff): 33 s (18 k-points) and 96 s (32 k-points) on 16 vCPUs.", "G₀W₀@r²SCAN quasiparticle energies without the basis correction, with their ground state (20 atoms, 32 k-points, 841 bands, 100 eV screening cutoff): 2.3 min on 16 vCPUs (Intel Xeon).", "G₀W₀@r²SCAN quasiparticle energies with the basis correction, with their ground state (20 atoms, 32 k-points, 593 bands, 100 eV screening cutoff): 2.8 min on 16 vCPUs (Intel Xeon).", "r²SCAN single point with band energies, 2 runs (20 atoms, 72 k-points): 16 s (bands at 1 k-point) and 21 s (bands at 7 k-points) on 4 vCPUs (AMD EPYC).", "r²SCAN+SOC single point with band energies (20 atoms, 75 k-points, with a search for the band edges over many further k-points): 37 s on 16 vCPUs (AMD EPYC).", "Together these used 2.1 vCPU-hours."]}}